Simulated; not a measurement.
{"formula": "La2Co3", "space_group": "Fdd2", "property": "Bader charges", "method": {"name": "r²SCAN, with Bader's analysis of the density", "program": "our DFT code", "known_error": "In our tests on over 100 crystals, our DFT code's and VASP's mean charges of an element differed by 0.01 e in the median, and by about 0.3 e at most, in perchlorates, where our DFT code's match a calculation with all the electrons."}, "notes": ["Sites are numbered by element in the order of the structure's list, and are given only where an element's atoms differ by 0.05 e or more.", "A Bader charge is not an oxidation state: in a salt it's usually smaller, and in an alloy it also counts how the atoms share the space.", "Our own script averages the atoms' charges, and gives any maximum of the density on a bond between two like atoms of a non-metal or metalloid to those atoms.", "Electrons between the atoms, as in an electride, count as an atom's unless the density has a maximum there.", "The remaining notes are on the crystal's structure and ground state.", "r²SCAN puts the magnetic metals Cr, Fe and Co too low in energy beside many of their compounds, so one that has been made can seem unstable, most of all where that element is among its competing phases.", "r²SCAN can give a metal moments that are too large, or that the real one lacks, and can choose the wrong order."], "caution": "The crystal's structure or ground state is in some doubt; see the notes after the results.", "values": {"mean_charges_e": {"La": 1.14, "Co": -0.76}, "charges_of_unlike_sites_e": {"Co1": -0.7, "Co2": -0.79}, "mean_basin_volumes_Å3": {"La": 23.2, "Co": 18.2}}, "structure": {"cell": {"a": 10.235, "b": 14.105, "c": 5.594}, "sites": [["La", "16b", 0.0842, 0.2065, 0], ["Co", "8a", 0, 0, 0.274], ["Co", "16b", 0.0967, 0.1287, 0.4664]], "relaxed_in": "r²SCAN", "starting_structure": "a calculated one from the Alexandria database"}, "ground_state": {"method": "r²SCAN", "program": "our DFT code", "energy_above_hull_meV_per_atom": 112, "magnetic_order": "ferromagnetic"}, "notes_on_the_results": {"notes": ["The remaining notes are on the crystal's structure and ground state.", "Another structure of this formula, a measured one (COD 1524411) in space group Cmce, lies 74 meV per atom below the crystal."]}, "run_times": {"this_property": ["Our DFT code, r²SCAN single point with Bader charges (10 atoms, 480 k-points, spin-polarised): 2.8 min on 16 vCPUs (Intel Xeon)."]}}